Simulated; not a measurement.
{"material": "amorphous SiO₂/largely crystalline HfO₂ with an oxide layer of 75% Ti and 25% Be", "family": "dipole layers between amorphous silica and largely crystalline hafnia", "design": {"dopant": "Ti", "codopant": "Be", "share": 25}, "added_cations_1e14_per_cm2": {"Be": 1.81, "Ti": 5.44}, "method": "Learned potentials made this structure. NEP89 quenched the two films, and PET-MAD relaxed them, and then, with every mass set to 25 u, melted the middle of the stack at 5000 K, held it at 3200 K for 4.5 ps, cooled it to 1400 K in 9 ps and then to 100 K, and relaxed it. r²SCAN at 500 eV (PAW, Γ point, dipole correction) then relaxed it for up to 12 steps, towards 0.12 eV/Å. Atoms tagged 0 stayed where the potentials put them, and those tagged 2 moved as one body. The undoped stacks' and crystalline oxides' values were calculated beforehand in the DFT code, with the same PAW files. A threshold shift is the vacuum step of a blank, which is the same stack with a layer of HfO₂, less this stack's.", "check_against_measurements": "This method missed its check: for six elements, differences between mean shifts were 0.32 V off, where 0.25 was allowed and predicting no change gives 0.44. That supports a large change's direction, and not its size. The other quantities are unchecked. No measured shift was compared for Be. Measured with Ti alone, in other stacks: about +0.25 V for 1 nm of its oxide (Maeng et al., Applied Physics Letters 96, 082905, 2010).", "limits": "There is no silicon channel, gate metal or fixed charge, and the layer was put at the interface by hand. The potentials have no explicit long-range electrostatics. PET-MAD's energies favour large dipoles more than r²SCAN's do, so it probably exaggerates differences between layers. The slab's free faces can set its gap. The melt's height is fixed by an assumed volume for each oxide, which the added thickness mostly repeats.", "note": "This is one small glass. Its step scatters from glass to glass by 0.6 to 1.2 V, depending on the layer, so only the mean of many is a prediction. A state's shares are as the DFT code divides it among the atoms, and another division would give other shares.", "zero_of_the_shifts": "The blank only adds HfO₂ to HfO₂, which should shift nothing, yet its vacuum step lies 0.26 ± 0.05 V from that of the stack with no layer, for an unknown cause. So the zero of these shifts is unsure by about that much, and those from the blank were mostly more negative than the measured ones. This layer's mean shift is negative from the blank and positive from the stack with no layer, so the calculation doesn't show which way it moves a threshold.", "threshold_shift_of_all_cells_V": {"mean": -0.066, "standard_error": 0.066, "cells": 126, "mean_from_the_stack_with_no_layer": 0.199}, "r2SCAN": {"vacuum_step_hafnia_less_silica_eV": -1.499, "slab_gap_eV": 3.382, "highest_filled_state_shares": {"Si": 0.0, "O": 0.94, "Hf": 0.06, "Ti": 0.0, "Be": 0.0}, "lowest_empty_state_shares": {"Si": 0.01, "O": 0.21, "Hf": 0.04, "Ti": 0.74, "Be": 0.0}, "threshold_shift_V": -0.593, "largest_force_left_eV_per_angstrom": 0.104, "dopants": {"Be": {"effective_coordination_number": 2.99, "oxygen_bond_angstrom": 1.528, "share_of_its_oxygens_on_Si": 0.5, "share_of_its_oxygens_on_Hf": 0.5}, "Ti": {"effective_coordination_number": 3.95, "oxygen_bond_angstrom": 1.837, "share_of_its_oxygens_on_Si": 0.36, "share_of_its_oxygens_on_Hf": 0.55}}, "Si_O_Si_bridges": 41, "oxygens_on_one_Si": 14, "O_O_bonds": 0}, "structure_from_the_learned_potentials": {"cell_angstrom": [10.5, 10.5, 29.0], "elements": "Si O Si Si Si O O O O Si O O Si O O O O O Si O O Si O O Si Si O Si O Si O O O O Si O O Si O Si O O O Si Si O Si Si Si O Si O O O Si O O O O O O O O Si O O O O O Si O O O Hf Hf Hf Hf Hf Hf O Hf O Hf O O O O O Hf Hf O O O O Hf O O O Hf O O O O O Hf O O O O Hf Hf Hf Hf O O O O O O O O Hf O Hf O O O Hf O O O O Hf O O O O Hf O Hf O O Hf O O Ti O O O O O O Ti Be O O O Ti Ti O O Be Ti O Ti O", "tags": "1111011000111011111000110010011000100100011110010011110001100100001101111212212111112121222112222111121212112122121122111121122111221122222212221111111111111111111111", "positions_angstrom": [[9.52, 8.216, 12.172], [9.827, 9.843, 12.016], [5.981, 9.227, 11.127], [2.346, 7.344, 9.719], [8.864, 7.868, 6.567], [8.36, 1.608, 12.604], [1.524, 6.152, 10.456], [5.533, 2.681, 6.904], [7.373, 4.471, 6.264], [2.384, 2.802, 9.12], [2.672, 10.447, 12.491], [9.191, 3.727, 10.475], [5.446, 3.69, 11.348], [10.433, 10.126, 8.795], [4.917, 10.287, 10.556], [8.774, 1.02, 10.072], [9.037, 7.861, 10.657], [3.182, 1.654, 9.916], [7.88, 7.43, 9.61], [9.747, 3.645, 5.616], [7.304, 3.575, 8.708], [9.928, 2.061, 5.996], [7.042, 0.376, 17.976], [6.23, 5.942, 13.983], [4.35, 5.27, 9.024], [6.373, 3.944, 7.415], [2.713, 8.387, 10.915], [0.784, 9.171, 7.783], [3.167, 4.187, 8.905], [1.176, 5.952, 12.02], [0.429, 4.53, 12.179], [6.188, 0.344, 5.886], [8.029, 0.079, 7.731], [1.421, 7.861, 8.469], [0.095, 3.319, 11.142], [2.064, 2.247, 7.657], [4.922, 0.519, 8.238], [7.073, 4.63, 13.572], [10.311, 8.581, 6.646], [8.949, 4.845, 6.397], [3.718, 6.763, 9.104], [1.507, 4.606, 15.31], [5.002, 8.669, 12.295], [8.51, 4.493, 9.254], [4.704, 1.136, 9.75], [1.906, 10.106, 7.1], [2.13, 1.106, 6.523], [8.62, 0.404, 11.575], [5.07, 1.144, 6.738], [5.334, 5.141, 7.756], [3.385, 9.02, 12.268], [3.058, 8.256, 13.694], [7.283, 9.99, 11.642], [7.802, 5.841, 9.76], [7.746, 10.481, 6.125], [3.649, 1.097, 5.94], [9.071, 6.394, 5.892], [5.091, 4.954, 10.408], [6.841, 4.155, 12.034], [9.815, 1.931, 7.625], [0.899, 1.515, 5.525], [6.749, 3.269, 14.402], [9.45, 4.824, 7.954], [9.256, 0.728, 8.564], [8.181, 7.773, 8.052], [7.981, 8.925, 5.686], [4.283, 3.507, 12.471], [5.085, 3.604, 18.944], [8.751, 1.072, 5.408], [2.327, 5.59, 16.34], [6.472, 8.105, 10.067], [1.063, 3.218, 9.878], [1.994, 6.371, 19.786], [7.006, 9.073, 23.163], [7.651, 7.029, 14.92], [8.756, 6.489, 22.064], [5.254, 1.237, 22.061], [3.475, 4.711, 19.533], [5.254, 6.486, 22.065], [9.317, 6.114, 19.548], [6.862, 2.33, 19.006], [8.858, 6.218, 16.378], [6.57, 9.87, 16.309], [3.241, 6.557, 15.38], [1.753, 10.368, 23.532], [9.393, 2.706, 15.219], [0.009, 5.08, 21.585], [1.56, 1.085, 20.006], [0.005, 9.076, 23.164], [1.754, 6.487, 22.068], [0.002, 10.33, 21.58], [8.486, 7.967, 13.381], [8.607, 8.888, 16.246], [3.503, 10.325, 21.577], [0.005, 3.824, 23.166], [7.006, 2.35, 21.774], [1.752, 2.674, 23.589], [8.962, 8.863, 19.696], [5.344, 7.172, 18.07], [1.811, 9.28, 15.98], [0.182, 8.56, 17.953], [8.756, 7.925, 23.591], [5.979, 5.524, 17.063], [5.254, 10.366, 23.534], [9.03, 7.388, 18.081], [0.006, 7.606, 21.773], [1.183, 6.444, 17.095], [5.46, 1.052, 19.996], [8.753, 10.366, 23.538], [3.645, 10.485, 19.432], [8.756, 1.238, 22.063], [3.505, 9.073, 23.162], [10.484, 10.229, 19.421], [1.755, 7.927, 23.592], [6.098, 7.929, 15.939], [1.988, 9.203, 19.442], [7.007, 10.323, 21.578], [3.504, 7.6, 21.776], [3.477, 7.872, 17.523], [8.597, 0.864, 19.953], [0.182, 0.298, 14.431], [7.131, 9.728, 19.618], [0.004, 2.358, 21.771], [10.401, 9.913, 16.185], [1.748, 3.604, 19.454], [7.006, 7.6, 21.774], [8.752, 5.116, 23.535], [9.952, 4.509, 15.709], [8.39, 3.428, 19.571], [4.558, 10.007, 15.932], [5.255, 2.674, 23.588], [3.501, 5.073, 21.582], [10.121, 4.274, 19.501], [4.889, 6.285, 19.77], [7.002, 5.074, 21.58], [3.504, 2.351, 21.774], [5.253, 5.115, 23.538], [3.503, 3.822, 23.165], [8.756, 2.674, 23.591], [1.752, 1.239, 22.06], [10.396, 0.656, 17.656], [5.255, 7.925, 23.588], [7.005, 3.822, 23.163], [1.755, 5.117, 23.544], [3.33, 4.97, 17.484], [1.868, 7.633, 18.467], [2.514, 5.697, 12.954], [4.187, 3.766, 15.309], [0.295, 1.925, 11.916], [8.566, 5.138, 14.09], [7.144, 7.932, 18.412], [10.205, 4.104, 17.569], [1.254, 0.946, 13.141], [3.04, 6.759, 13.892], [7.301, 0.421, 14.896], [5.13, 9.139, 19.072], [0.331, 7.265, 12.503], [5.212, 3.939, 16.957], [8.0, 1.967, 14.345], [5.593, 2.328, 10.423], [2.169, 2.299, 13.901], [2.097, 2.143, 19.007], [3.144, 3.786, 13.897], [3.254, 1.475, 18.259], [3.408, 8.669, 15.689], [6.599, 2.8, 17.096]]}, "structure_after_r2SCAN": {"cell_angstrom": [10.5, 10.5, 29.0], "elements": "Si O Si Si Si O O O O Si O O Si O O O O O Si O O Si O O Si Si O Si O Si O O O O Si O O Si O Si O O O Si Si O Si Si Si O Si O O O Si O O O O O O O O Si O O O O O Si O O O Hf Hf Hf Hf Hf Hf O Hf O Hf O O O O O Hf Hf O O O O Hf O O O Hf O O O O O Hf O O O O Hf Hf Hf Hf O O O O O O O O Hf O Hf O O O Hf O O O O Hf O O O O Hf O Hf O O Hf O O Ti O O O O O O Ti Be O O O Ti Ti O O Be Ti O Ti O", "tags": "1111011000111011111000110010011000100100011110010011110001100100001101111212212111112121222112222111121212112122121122111121122111221122222212221111111111111111111111", "positions_angstrom": [[9.513, 8.163, 12.151], [9.808, 9.794, 12.024], [5.964, 9.206, 11.11], [2.332, 7.317, 9.711], [8.864, 7.868, 6.567], [8.368, 1.558, 12.617], [1.509, 6.116, 10.437], [5.533, 2.681, 6.904], [7.373, 4.471, 6.264], [2.384, 2.802, 9.12], [2.652, 10.371, 12.51], [9.193, 3.703, 10.464], [5.421, 3.656, 11.322], [10.433, 10.126, 8.795], [4.902, 10.275, 10.555], [8.767, 0.992, 10.078], [9.054, 7.839, 10.627], [3.167, 1.639, 9.913], [7.878, 7.414, 9.6], [9.747, 3.645, 5.616], [7.304, 3.575, 8.708], [9.928, 2.061, 5.996], [6.909, 0.154, 17.945], [6.202, 5.808, 13.957], [4.35, 5.27, 9.024], [6.373, 3.944, 7.415], [2.684, 8.341, 10.926], [0.784, 9.171, 7.783], [3.167, 4.187, 8.905], [1.172, 5.905, 12.005], [0.421, 4.486, 12.178], [6.188, 0.344, 5.886], [8.029, 0.079, 7.731], [1.421, 7.861, 8.469], [0.088, 3.277, 11.139], [2.064, 2.247, 7.657], [4.922, 0.519, 8.238], [7.059, 4.505, 13.544], [10.311, 8.581, 6.646], [8.949, 4.845, 6.397], [3.718, 6.763, 9.104], [1.495, 4.468, 15.239], [4.987, 8.618, 12.264], [8.511, 4.485, 9.254], [4.686, 1.118, 9.741], [1.906, 10.106, 7.1], [2.13, 1.106, 6.523], [8.61, 0.36, 11.574], [5.07, 1.144, 6.738], [5.334, 5.141, 7.756], [3.369, 8.95, 12.275], [3.067, 8.158, 13.692], [7.261, 9.962, 11.654], [7.793, 5.827, 9.762], [7.746, 10.481, 6.125], [3.649, 1.097, 5.94], [9.071, 6.394, 5.892], [5.084, 4.949, 10.414], [6.832, 4.055, 12.005], [9.815, 1.931, 7.625], [0.899, 1.515, 5.525], [6.728, 3.152, 14.38], [9.45, 4.824, 7.954], [9.256, 0.728, 8.564], [8.181, 7.773, 8.052], [7.981, 8.925, 5.686], [4.254, 3.454, 12.439], [4.979, 3.363, 18.913], [8.751, 1.072, 5.408], [2.302, 5.439, 16.284], [6.473, 8.098, 10.046], [1.062, 3.205, 9.882], [1.846, 6.121, 19.739], [6.865, 8.82, 23.127], [7.631, 6.9, 14.871], [8.615, 6.236, 22.028], [5.112, 0.985, 22.026], [3.369, 4.464, 19.491], [5.113, 6.234, 22.03], [9.206, 5.904, 19.502], [6.789, 2.092, 18.992], [8.788, 6.046, 16.336], [6.52, 9.689, 16.256], [3.244, 6.401, 15.349], [1.612, 10.115, 23.497], [9.382, 2.587, 15.207], [-0.132, 4.828, 21.549], [1.437, 0.852, 19.972], [-0.136, 8.823, 23.128], [1.613, 6.235, 22.033], [-0.14, 10.077, 21.544], [8.46, 7.867, 13.333], [8.546, 8.698, 16.195], [3.362, 10.072, 21.542], [-0.136, 3.571, 23.13], [6.865, 2.098, 21.738], [1.611, 2.421, 23.554], [8.847, 8.65, 19.653], [5.246, 6.962, 18.068], [1.752, 9.1, 15.977], [0.091, 8.358, 17.92], [8.615, 7.672, 23.555], [5.919, 5.32, 17.087], [5.113, 10.113, 23.499], [8.932, 7.192, 18.05], [-0.135, 7.353, 21.738], [1.132, 6.296, 16.995], [5.328, 0.825, 19.959], [8.612, 10.114, 23.503], [3.532, 10.258, 19.392], [8.615, 0.985, 22.028], [3.364, 8.821, 23.126], [10.374, 9.998, 19.388], [1.613, 7.675, 23.557], [6.039, 7.755, 15.884], [1.874, 8.973, 19.424], [6.866, 10.071, 21.542], [3.363, 7.347, 21.741], [3.394, 7.687, 17.516], [8.435, 0.643, 19.915], [0.16, 0.187, 14.437], [7.002, 9.498, 19.588], [-0.137, 2.105, 21.735], [10.342, 9.736, 16.153], [1.651, 3.358, 19.413], [6.864, 7.348, 21.739], [8.61, 4.863, 23.5], [9.938, 4.387, 15.672], [8.335, 3.201, 19.523], [4.492, 9.866, 15.981], [5.114, 2.421, 23.552], [3.36, 4.82, 21.546], [10.043, 4.076, 19.457], [4.779, 6.044, 19.744], [6.861, 4.822, 21.544], [3.363, 2.098, 21.739], [5.112, 4.862, 23.502], [3.362, 3.57, 23.13], [8.615, 2.422, 23.556], [1.611, 0.987, 22.024], [10.288, 0.452, 17.637], [5.114, 7.672, 23.553], [6.864, 3.569, 23.128], [1.613, 4.864, 23.509], [3.254, 4.802, 17.459], [1.771, 7.414, 18.439], [2.512, 5.633, 12.921], [4.144, 3.633, 15.288], [0.285, 1.876, 11.909], [8.553, 5.014, 14.041], [7.039, 7.744, 18.352], [10.172, 3.976, 17.525], [1.217, 0.861, 13.142], [3.066, 6.659, 13.869], [7.262, 0.282, 14.879], [5.016, 8.889, 19.11], [0.332, 7.222, 12.498], [5.163, 3.741, 16.949], [7.975, 1.845, 14.355], [5.575, 2.319, 10.379], [2.158, 2.19, 13.898], [1.967, 1.896, 18.951], [3.113, 3.693, 13.873], [3.117, 1.225, 18.204], [3.368, 8.524, 15.697], [6.55, 2.608, 17.093]]}, "run_times": ["melt and quench of 2 cells with the learned potential PET-MAD, 64 runs (166 atoms): 2,324 to 5,666 s each on 4 vCPUs (AMD EPYC, Intel Xeon).", "r²SCAN relaxation, 128 runs (166 atoms): 115 to 806 s each on 16 vCPUs (AMD EPYC, Intel Xeon).", "HSE06 single point, 4 runs (166 atoms): 637 to 804 s each on 16 vCPUs (AMD EPYC, Intel Xeon)."]}